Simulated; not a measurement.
{"reaction": "Te(OiPr)2 + H2O → Te(OH)(OiPr) + iPrOH", "what": "Exchange of OiPr in diisopropoxotellurium with H2O, in the gas", "ligands": {"OiPr": "isopropoxo", "OH": "hydroxo"}, "about": "Each species is calculated as one uncharged molecule in vacuum, in its lowest form found, whatever its form in a real solid, liquid or vapour. Molecules are chosen to fill series, and some have never been made.", "series": ["Exchange of OiPr in M(OiPr)2 with H2O, in the gas", "Exchange of X in TeX2 with H2O, in the gas"], "method": {"program": "The DFT code, in Gaussian basis sets, with all electrons and scalar relativity (X2C).", "structures": "Shapes, conformers and spins were searched with the learned potential OrbMol-v2. The lowest few of each spin were then relaxed in PBE0-D3(BJ), which also gave the harmonic vibrations. That used x2c-TZVPPall on C and H, and the energies' basis on other atoms.", "energies": "Single points on those structures, each with a search for lower electronic states, in x2c-TZVPPall (quadruple zeta from K on) with added diffuse functions, and with no counterpoise correction. Open shells are unrestricted, and so is a singlet where that lowers it. Each species has the spin that is lowest in ωB97M-V, which is the main method. ωB97M(2) is a double hybrid.", "CCSD(T)": "On restricted Hartree–Fock orbitals, in x2c-TZVPPall, plus MP2's change on going to x2c-QZVPPall with added diffuse functions. Hf to Hg instead have cc-pwCVTZ-PP and cc-pwCVQZ-PP, with core potentials. The valence is correlated, with any shells just under it, and the rest is frozen. It isn't extrapolated to a complete basis.", "thermal_terms": "An ideal gas at 1 bar, of rigid rotors with PBE0-D3(BJ)'s unscaled harmonic vibrations. The entropy of modes under about 100 cm⁻¹ is damped by Grimme's formula. Only one conformer counts, so entropies and free energies of floppy molecules are rough. All the methods share these terms, and the spin–orbit shift.", "charges_and_bond_orders": "Intrinsic charges and spin populations come from the DFT code's own form of intrinsic atomic orbitals, and bond orders are Wiberg–Mayer indices in similar orbitals.", "spin_orbit_coupling": "Its shift is that of self-consistent two-component PBE0, in a triple-zeta basis with spin–orbit core potentials on heavy atoms. A light degenerate radical has its first-order lowering instead, and a free F, Cl or Br atom has its hydride's shift plus that lowering (an atom's from the DFT code's built-in PBE atom)."}, "check_against_measurements": "This reaction counts as unchecked, as the check had too few cases like it. On 30 measured exchange enthalpies (nearly all the mean, per ligand, of replacing all of a centre's halides, methyls or hydrides with HF or water), ωB97M-V is off by a mean of 5 kJ/mol (11%), and passes the marks that were set beforehand.", "check_of_the_search": "Of 139 random reactions that were searched again, with 2.5 times the effort and other random starts, 0 of 263 species and 2 of 32 saddles came out over 4 kJ/mol lower. The largest fall in a barrier was 41 kJ/mol (13%). The reaction enthalpies moved by a mean of 0.1 kJ/mol (0.04%). That leaves out 1 whose repeat hadn't ended.", "products_less_reactants": {"enthalpy_at_298_K_kJ_per_mol": {"ωB97M-V": 12.9, "PBE0-D3(BJ)": 12.7, "r²SCAN-D4": 12.3, "ωB97M(2)": 16.1, "CCSD(T)": 18.3}, "agreement": "The 5 values agree on its sign. They span 6 kJ/mol, or 47% of ωB97M-V's.", "its_parts_kJ_per_mol": {"ωB97M-V electronic energy": 11.0, "spin–orbit shift": -0.1, "PBE0-D3(BJ) zero-point energy": 6.0, "heating to 298 K": -4.0}, "PBE0-D3(BJ)_entropy_at_298_K_J_per_mol_K": 42, "ωB97M-V_Gibbs_energy_at_1_bar_kJ_per_mol": {"298 K": 0, "500 K": -10, "700 K": -20}, "D3(BJ)_dispersion's_part_of_PBE0's_value_kJ_per_mol": 9.1}, "barrier": {"path": "One step, in the reactant's spin, in which one molecule of the co-reactant binds to the centre, and passes a hydrogen to the leaving ligand's donor atom. No other mechanism was searched, and one may be faster. Any complex of the two reactants isn't calculated here. Where a Lewis acid meets a base such as NH3 or H2O, the barrier from their complex can be higher by 100 kJ/mol or more.", "search": "It's the lowest found in 40 tries with the learned potential OrbMol-v2, refined in PBE0-D3(BJ). It was followed downhill to both sides in PBE0-D3(BJ) too.", "check_against_measurements": "This kind of step is unchecked, as the check had no such case. A check on 9 measured activation energies (of β-hydride elimination from alkyls of B, Al and Ga, and of the decay of SiH4, Si2H6 and GeH4) missed its marks, as only 5 gave a saddle in PBE0. With ωB97M-V added for such saddles, 9 of the same cases give one, and ωB97M-V is off by a mean of 10 kJ/mol (6.3%), and most on Si2H6, whose saddle lies under its products. Its changes between like molecules are 83% off, and too few are clear for a verdict.", "from_the_separate_reactants_to_the_saddle_without_tunnelling": {"enthalpy_at_298_K_kJ_per_mol": {"ωB97M-V": 59.2, "PBE0-D3(BJ)": 51.8, "r²SCAN-D4": 43.7, "ωB97M(2)": 62.7, "CCSD(T)": 64.0}, "agreement": "The 5 values agree on its sign. They span 20 kJ/mol, or 34% of ωB97M-V's.", "its_parts_kJ_per_mol": {"ωB97M-V electronic energy": 60.6, "spin–orbit shift": -1.3, "PBE0-D3(BJ) zero-point energy": 6.0, "heating to 298 K": -6.0}, "PBE0-D3(BJ)_entropy_at_298_K_J_per_mol_K": -157, "ωB97M-V_Gibbs_energy_at_1_bar_kJ_per_mol": {"298 K": 106, "500 K": 138, "700 K": 170}, "D3(BJ)_dispersion's_part_of_PBE0's_value_kJ_per_mol": -8.3}, "saddle_in_PBE0-D3(BJ)": {"imaginary_wavenumber_cm⁻¹": 183, "breaking": [{"bond": "O–H", "length_Å": 1.441, "order": 0.25}, {"bond": "Te–O", "length_Å": 2.189, "order": 0.45}], "forming": [{"bond": "O–H", "length_Å": 1.05, "order": 0.58}, {"bond": "Te–O", "length_Å": 2.218, "order": 0.46}], "moving_hydrogen's_intrinsic_charge_e": 0.38, "centre's_intrinsic_charge_e": 0.85, "atoms_Å": "Te 0.000 0.000 0.000; C -1.449 0.181 -3.376; C -0.599 1.195 -2.636; C -0.784 2.597 -3.178; O -0.929 1.231 -1.254; H -2.506 0.445 -3.301; H -1.175 0.152 -4.433; H -1.315 -0.817 -2.957; H 0.457 0.909 -2.744; H -1.826 2.907 -3.072; H -0.159 3.305 -2.633; H -0.518 2.639 -4.237; C -3.615 -2.405 0.614; C -2.952 -1.073 0.349; C -3.785 -0.156 -0.509; O -1.696 -1.345 -0.327; H -4.556 -2.248 1.143; H -2.983 -3.046 1.231; H -3.829 -2.919 -0.325; H -2.711 -0.580 1.296; H -4.719 0.074 0.008; H -3.254 0.772 -0.713; H -4.026 -0.638 -1.458; O 0.132 -1.974 1.002; H -1.102 -1.984 0.258; H 0.822 -2.490 0.580"}}, "rates": {"method": "Transition-state theory for this one path, with no tunnelling or recrossing, for a free precursor molecule in 100 Pa of the co-reactant. It's capped where the step or its reverse would outrun the collisions of hard spheres 5 Å across. Where the two bind by over about 90 kJ/mol, most of the precursor can be held as their complex, and reacts more slowly than this. It's the forward rate alone, in the high-pressure limit, so a small molecule at a reactor's pressure can be far slower, and a surface far faster. The rates aren't checked against measurements, and an error of 10 kJ/mol changes one 8-fold at 300 °C. The methods share their entropies, whose error can be tenfold too, and isn't in the spread.", "200 °C": {"log10_of_the_rate_per_s": {"ωB97M-V": -4.8, "PBE0-D3(BJ)": -4.0, "r²SCAN-D4": -3.1, "ωB97M(2)": -5.2, "CCSD(T)": -5.3}, "spread_across_methods_in_powers_of_ten": 2.2, "in_ωB97M-V": {"set_by": "the saddle", "ΔH_kJ_per_mol": 59, "log10_of_the_prefactor_of_exp(−ΔH/RT)_per_s": 1.7}}, "300 °C": {"log10_of_the_rate_per_s": {"ωB97M-V": -3.6, "PBE0-D3(BJ)": -2.9, "r²SCAN-D4": -2.2, "ωB97M(2)": -3.9, "CCSD(T)": -4.0}, "spread_across_methods_in_powers_of_ten": 1.9, "in_ωB97M-V": {"set_by": "the saddle", "ΔH_kJ_per_mol": 59, "log10_of_the_prefactor_of_exp(−ΔH/RT)_per_s": 1.8}}, "400 °C": {"log10_of_the_rate_per_s": {"ωB97M-V": -2.7, "PBE0-D3(BJ)": -2.1, "r²SCAN-D4": -1.5, "ωB97M(2)": -3.0, "CCSD(T)": -3.1}, "spread_across_methods_in_powers_of_ten": 1.6, "in_ωB97M-V": {"set_by": "the saddle", "ΔH_kJ_per_mol": 59, "log10_of_the_prefactor_of_exp(−ΔH/RT)_per_s": 1.9}}}, "species": [{"species": "Te(OiPr)2", "name": "diisopropoxotellurium", "formula": "C6H14O2Te", "spin": "singlet", "starts_relaxed": {"by the learned potential": 32, "by DFT, until clearly higher": 3}, "in_PBE0-D3(BJ)": {"bonds_to_the_centre": [{"ligand": "OiPr", "count": 2, "distances_Å": {"Te–O": 1.943}, "bond_order": 0.82, "relaxed_force_constant_N_per_m": 323, "ligand's_intrinsic_charge_e": -0.41}], "angles_degrees": {"O–Te–O": [101]}, "centre's_charge_e": {"intrinsic": 0.83, "Bader": 1.12}, "dipole_moment_D": 0.17, "highest_filled_level_eV": -5.97, "orbital_gap_eV": 4.7, "zero_point_energy_kJ_per_mol": 514.9, "entropy_at_298_K_J_per_mol_K": 461, "strongest_harmonic_infrared_bands_[cm⁻¹,km/mol]": [[855, 78], [968, 136], [1140, 177], [3131, 88], [3137, 66]], "atoms_Å": "Te 0.000 0.000 0.000; C -1.264 0.317 -3.295; C -0.288 1.259 -2.622; C -0.338 2.656 -3.199; O -0.590 1.386 -1.226; H -2.284 0.694 -3.189; H -1.035 0.228 -4.359; H -1.219 -0.676 -2.847; H 0.728 0.857 -2.727; H -1.339 3.077 -3.081; H 0.372 3.309 -2.691; H -0.095 2.636 -4.263; C -3.266 -2.517 0.631; C -2.634 -1.146 0.539; C -3.539 -0.133 -0.129; O -1.421 -1.309 -0.207; H -4.191 -2.471 1.209; H -2.589 -3.223 1.113; H -3.501 -2.891 -0.367; H -2.383 -0.793 1.548; H -4.465 -0.018 0.438; H -3.051 0.840 -0.196; H -3.789 -0.462 -1.139"}}, {"species": "H2O", "name": "water", "formula": "H2O", "smiles": "O", "spin": "singlet"}, {"species": "Te(OH)(OiPr)", "name": "hydroxo(isopropoxo)tellurium", "formula": "C3H8O2Te", "spin": "singlet", "starts_relaxed": {"by the learned potential": 32, "by DFT, until clearly higher": 3}, "in_PBE0-D3(BJ)": {"bonds_to_the_centre": [{"ligand": "OH", "count": 1, "distances_Å": {"Te–O": 1.955}, "bond_order": 0.82, "relaxed_force_constant_N_per_m": 325, "ligand's_intrinsic_charge_e": -0.42}, {"ligand": "OiPr", "count": 1, "distances_Å": {"Te–O": 1.936}, "bond_order": 0.83, "relaxed_force_constant_N_per_m": 335, "ligand's_intrinsic_charge_e": -0.41}], "angles_degrees": {"O–Te–O": [99]}, "centre's_charge_e": {"intrinsic": 0.83, "Bader": 1.11}, "dipole_moment_D": 0.47, "highest_filled_level_eV": -6.08, "orbital_gap_eV": 4.64, "zero_point_energy_kJ_per_mol": 293.7, "entropy_at_298_K_J_per_mol_K": 387, "strongest_harmonic_infrared_bands_[cm⁻¹,km/mol]": [[428, 70], [620, 88], [972, 89], [1143, 98], [3877, 103]], "atoms_Å": "Te 0.000 0.000 0.000; O -1.054 1.638 0.163; H -0.694 2.297 -0.435; C 2.674 0.104 3.200; C 1.282 0.195 2.617; C 0.456 1.295 3.249; O 1.448 0.432 1.211; H 3.243 -0.693 2.721; H 3.206 1.046 3.051; H 2.623 -0.098 4.271; H 0.766 -0.764 2.752; H -0.539 1.343 2.804; H 0.347 1.119 4.321; H 0.943 2.261 3.102"}}, {"species": "iPrOH", "name": "isopropanol", "formula": "C3H8O", "smiles": "CC(C)O", "spin": "singlet"}], "run_times": ["search over shapes, conformers and spins, with the learned potential OrbMol-v2, 4 runs (3 to 23 atoms): 13 to 147 s each on 4 vCPUs (AMD EPYC).", "PBE0-D3(BJ) relaxations and vibrations, in the DFT code, 2 runs (14 to 23 atoms): 141 to 471 s each on 8 vCPUs (AMD EPYC).", "single points in four functionals, with PBE0's charges and bond orders, in the DFT code, 2 runs (14 to 23 atoms): 145 to 310 s each on 8 vCPUs (AMD EPYC).", "PBE0-D3(BJ) relaxations and vibrations, in the DFT code, 2 runs (3 to 12 atoms): 7 to 21 s each on 4 vCPUs (AMD EPYC).", "single points in four functionals, with PBE0's charges and bond orders, in the DFT code, 2 runs (3 to 12 atoms): 13 to 40 s each on 4 vCPUs (AMD EPYC).", "PBE0 single points without and with spin–orbit coupling, in the DFT code, 2 runs (23 to 26 atoms): 30 to 49 s each on 8 vCPUs (AMD EPYC, Intel Xeon).", "CCSD(T) in a triple-zeta basis, and MP2 in a quadruple-zeta one, in the DFT code, 2 runs (23 to 26 atoms): 27 to 37 s each on one H200.", "PBE0 single points without and with spin–orbit coupling, in the DFT code, 3 runs (3 to 14 atoms): 3 to 14 s each on 4 vCPUs (AMD EPYC).", "CCSD(T) in a triple-zeta basis, and MP2 in a quadruple-zeta one, in the DFT code (3 atoms): 3 s on 4 vCPUs (AMD EPYC).", "CCSD(T) in a triple-zeta basis, and MP2 in a quadruple-zeta one, in the DFT code (14 atoms): 103 s on 16 vCPUs (AMD EPYC).", "CCSD(T) in a triple-zeta basis, and MP2 in a quadruple-zeta one, in the DFT code (12 atoms): 17 s on 8 vCPUs (AMD EPYC).", "search for the saddle point, with the learned potential OrbMol-v2 (26 atoms): 1,104 s on 4 vCPUs (AMD EPYC).", "PBE0-D3(BJ) saddle search and vibrations, in the DFT code (26 atoms): 689 s on 16 vCPUs (AMD EPYC).", "single points in four functionals, with PBE0's charges and bond orders, in the DFT code (26 atoms): 227 s on 16 vCPUs (AMD EPYC)."]}